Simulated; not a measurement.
{"formula": "Sm3BiO7", "space_group": "Cmcm", "property": "band gap", "method": {"name": "HSE06, without phonons or spin–orbit coupling, but for the values that name the coupling", "program": "our DFT code", "known_error": "In our tests on six semiconductors with 4f electrons in the core, HSE06's gap was narrower than the measured one, mostly an edge of absorption, by 0.35 eV on average and by up to 0.6."}, "notes": ["Real 4f levels can lie within the gap, and absorb light below it.", "Coordinates of k are in the reciprocal axes of the conventional cell.", "The remaining notes are on the crystal's structure and ground state.", "Sm is calculated as trivalent, with its 4f electrons held in the core, so their moment and levels are left out. Its PAW file is pslibrary's, regenerated with an added f projector that was set by agreement with VASP.", "Sm's empty 4f level may really lie below the conduction band, and narrow the gap.", "The ground state's values with spin–orbit coupling are our DFT code's without it, plus the changes that VASP finds in r²SCAN, since our DFT code can't add it with our PAW files that hold 4f electrons in the core."], "values": {"band_gap_eV": 2.68, "gap_type": "indirect", "valence_top_at": "zone-boundary point k = (0, 1, 0)", "conduction_bottom_at": "Γ", "least_direct_gap_eV": 2.95, "least_direct_gap_at": "Γ", "band_gap_with_spin_orbit_eV": 2.7, "least_direct_gap_with_spin_orbit_eV": 2.96}, "structure": {"cell": {"a": 7.66, "b": 10.856, "c": 7.763}, "sites": [["Sm", "4a", 0, 0, 0], ["Sm", "8g", 0.2338, 0.2656, 0.25], ["Bi", "4b", 0, 0.5, 0], ["O", "4c", 0, 0.1355, 0.25], ["O", "4c", 0, 0.4219, 0.25], ["O", "4c", 0, 0.8696, 0.25], ["O", "16h", 0.2037, 0.3749, 0.529]], "relaxed_in": "r²SCAN", "starting_structure": "a calculated one from the Alexandria database"}, "ground_state": {"method": "r²SCAN", "program": "our DFT code", "energy_above_hull_meV_per_atom": 0, "band_gap_eV": 1.74, "band_gap_with_spin_orbit_eV": 1.76, "magnetic_order_without_4f_moments": "none"}, "notes_on_the_results": {"notes": ["The gap with spin–orbit coupling is HSE06's, plus the 0.02 eV that the coupling adds to the gap in VASP's r²SCAN on this structure. That is only an estimate. The least direct gap with it is estimated in the same way. The coupling can't be added in our DFT code, since our PAW files with 4f electrons in the core are only scalar-relativistic."]}, "run_times": {"this_property": ["Our DFT code, HSE06 single point with band energies (22 atoms, 45 k-points, bands at 6 k-points): 6.8 min on 16 vCPUs (Intel Xeon)."]}}